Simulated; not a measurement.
{"material": "amorphous Sc₀.₇Ca₀.₃O₁.₃₅ on 4H-SiC", "family": "amorphous insulators on GaN and silicon carbide", "design": {"channel": "4H-SiC", "host": "Sc", "guest": "Ca", "share": 0.3, "nitrogen": 0}, "what": "band alignment of amorphous Sc₀.₇Ca₀.₃O₁.₃₅ on 4H-SiC(0001)", "method": "The line-up is the mean of 10 stacks in r²SCAN, and the insulator's edges are the median of 6 vibrating cells in dielectric-dependent PBE0. All were quenched with the learned potential PET-MAD. The channel's edges are HSE06's, with spin–orbit coupling. The code is our DFT code, but for the channel's lattice and spin–orbit shift and the permittivity, which are VASP's. The interfaces are abrupt, with no interlayer. A stack has a gap if r²SCAN gives it over 0.3 eV at its one k-point. The others are averaged in, and the barriers are unsound if they are the majority. The optical permittivity is from r²SCAN in VASP.", "check_against_measurements": {"summary": "Barriers for holes were compared with 18 photoemission values from three groups, mostly of simple oxides on GaN. A change of insulator within one group's values was 0.63 eV off, against 1.03 eV for predicting no change, but among the metal oxides alone it was hardly better than predicting no change. Barriers for electrons failed the same check (1.6 eV off, no better than no change), and oxynitrides, the interface's own dipole and the other properties are unchecked.", "properties": {"barrier for holes": {"bar": "missed, with an error in a change of 0.63 eV, where 0.5 was allowed and predicting no change gives 1.03", "least_change_taken_as_resolved": "0.65 eV"}}, "failed": {"barrier for electrons": "an error in a change of 1.63 eV, against a bar of 0.50 and 1.60 for predicting no change"}}, "known_limit": "Against 12 measured cases on GaN and SiC, ten of this method's conduction edges were within about 0.8 eV, as often high as low. MgO's was about 3 eV too low, and that of an oxide of Al and Ti 1.5 eV too high. So a change in the barrier for electrons between insulators was no better than predicting none.", "caveats": ["By our own rule, a cell is partly crystallised if its cations' strongest Bragg peak is over half a perfect crystal's. Glassy ones have 0.15 to 0.4 of it, and some lie between.", "The hybrid's gaps of these glasses can miss those of real films by about 2 eV either way. Silica's is 9.9 eV against a measured 8.9 (Afanas'ev and Stesmans, 2000), and MgO's barriers on GaN are 2.3 eV for holes and 0.1 for electrons, against a measured 1.2 and 2.8 (Supardan and colleagues, 2019)."], "percent_of_stacks_with_a_gap": 100.0, "channel_gap_ev": 3.137, "values": {"electron_barrier_ev": -0.107, "hole_barrier_ev": 2.728, "insulator_gap_ev": 5.758}, "standard_errors_of_sampling": {"electron_barrier_ev": 0.168, "hole_barrier_ev": 0.143, "insulator_gap_ev": 0.122}, "partly_crystallised_but_counted_with_the_rest": {"stacks": "0 of 10", "cells_of_the_glass": "0 of 6"}, "definitions": "The barrier for holes is the channel's valence edge less the insulator's, and that for electrons is the insulator's conduction edge less the channel's. By our own rule, the glass's valence edge passes over one filled level for every 20 anions, which in oxides usually puts it 0.2 to 0.7 eV under the highest, and with nitrogen can put it further. Its conduction edge passes over up to as many empty levels that are spread over fewer than ten atoms.", "run_times": ["r²SCAN and HSE06 on the channel's crystal in our DFT code (8 atoms): 8 s on 16 vCPUs (Intel Xeon).", "melt, quench and vibrations of the glass with PET-MAD, 6 runs (108 atoms): 1,575 to 2,418 s each on 4 vCPUs (AMD EPYC, Intel Xeon).", "r²SCAN relaxation of the glass in our DFT code, 6 runs (108 atoms): 128 to 762 s each on 16 vCPUs (AMD EPYC, Intel Xeon).", "levels of the glass in our DFT code, once with HSE06 and twice with dielectric-dependent PBE0, 6 runs (108 atoms): 433 to 566 s each on 16 vCPUs (AMD EPYC, Intel Xeon).", "melt and quench of the insulator on the channel with PET-MAD, 10 runs (281 atoms): 649 to 3,002 s each on 16 vCPUs (AMD EPYC, Intel Xeon).", "r²SCAN relaxation of the stack in our DFT code, 10 runs (377 atoms): 281 to 489 s each on 16 vCPUs (Intel Xeon)."]}